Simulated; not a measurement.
{"formula": "Sc6Co2Sb", "space_group": "Immm", "property": "orbital make-up of the electronic states", "method": {"name": "r²SCAN, with Löwdin's projections of the states", "program": "our DFT code", "known_error": "In our tests on 61 crystals, our DFT code and VASP agreed within 0.05 eV on a centre and 1 point on a share nine times in ten, but another choice of orbitals often changes a share by 10 to 60% of itself, and typically moves a centre by 0.1 eV, or by 0.3 for an early metal's d and 0.7 for a metal's p."}, "notes": ["Our DFT code projects the states on free atoms' orbitals, made orthogonal by Löwdin's method, and our own script averages over energy, so counts and shares are approximate.", "A shell's centre is the mean energy of the middle 80% of its filled states, over all its element's atoms, and its marks are the means around their 10% and 90% points. Its count includes its share of the bonds, so a formally empty shell has one too.", "Energies are from the Fermi level, and states are counted down to −12 eV, or −17 for Sc 3d, Sb 5s and Sb 5p. A shell may have gaps between its marks, so its centre is a mean and needn't be a level. Weight in a distant band can pull a mark far out, and the centre too.", "Densities of states are of both spins, and are converged to about 5%, except beside narrow peaks and in dips. Those at the Fermi level are averaged over about 0.1 eV, so beside a steep edge they take in its tail.", "The rest of the states lies in shells that aren't named, such as most elements' outer s, or in no orbital, as between the atoms. Most metals' empty p shells aren't projected on, so their neighbours' counts and shares take in part of that weight.", "The d shell of Sc is wide enough to take in part of the neighbours' states, so its weight in the filled states and at the Fermi level can be too high.", "These states are calculated without spin–orbit coupling, which would split Sb 5p.", "The remaining notes are on the crystal's structure and ground state.", "r²SCAN puts the magnetic metals Cr, Fe and Co too low in energy beside many of their compounds, so one that has been made can seem unstable, most of all where that element is among its competing phases."], "caution": "The crystal's structure or ground state is in some doubt; see the notes after the results.", "values": {"filled_shells": {"Sc 3d": {"electrons_per_atom": 1.9, "centre_eV": -1.62, "lower_mark_eV": -3.6, "upper_mark_eV": -0.3}, "Co 3d": {"electrons_per_atom": 8.0, "centre_eV": -1.91, "lower_mark_eV": -2.8, "upper_mark_eV": -1.0}, "Sb 5s": {"electrons_per_atom": 1.6, "centre_eV": -10.45, "lower_mark_eV": -10.7, "upper_mark_eV": -8.0}, "Sb 5p": {"electrons_per_atom": 4.0, "centre_eV": -3.75, "lower_mark_eV": -5.0, "upper_mark_eV": -1.9}}, "states_at_the_fermi_level_per_eV_per_atom": 0.62, "mean_states_per_eV_per_atom_in_ranges_from_the_fermi_level": {"−1.5 to 0 eV": 0.84, "−0.3 to 0 eV": 0.5, "0 to 0.3 eV": 0.83, "0 to 1.5 eV": 1.34}, "shares_at_the_fermi_level_percent": {"Sc 3d": 67, "Co 3d": 13, "Sb 5p": 1, "the rest": 19}, "states_at_the_fermi_level_per_eV_per_atom_of_its_element": {"Sc 3d": 0.62, "Co 3d": 0.37, "Sb 5s": 0.015, "Sb 5p": 0.068}}, "structure": {"cell": {"a": 8.881, "b": 8.889, "c": 9.216}, "sites": [["Sc", "8l", 0, 0.2838, 0.2352], ["Sc", "8m", 0.1901, 0, 0.1763], ["Sc", "8n", 0.2834, 0.3143, 0], ["Co", "4g", 0, 0.1551, 0], ["Co", "4i", 0, 0, 0.3816], ["Sb", "2b", 0, 0.5, 0.5], ["Sb", "2d", 0.5, 0, 0.5]], "relaxed_in": "r²SCAN", "starting_structure": "a calculated one from the Alexandria database"}, "ground_state": {"method": "r²SCAN", "program": "our DFT code", "energy_above_hull_meV_per_atom": 46, "magnetic_order": "antiferromagnetic"}, "notes_on_the_results": {"notes": ["Within 1.5 eV of the Fermi level the density of states, per eV and atom and averaged over about 0.1 eV, is highest (1.82) at +0.85 eV. Within 1.5 eV of the Fermi level it is lowest (0.48) at −0.15 eV.", "The remaining notes are on the crystal's structure and ground state.", "DFT often gives a metal weak moments that the real one lacks, so this one's may not be real."]}, "run_times": {"this_property": ["Our DFT code, r²SCAN single point with density of states, 2 runs (36 atoms, 75 k-points, 486-point k-mesh for the density of states, spin-polarised): 8.1 to 9.7 min each on 16 vCPUs."]}}